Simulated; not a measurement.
{"material": "YIn₃ on diamond(001)", "family": "contacts to diamond", "design": {"semiconductor": "diamond", "face": "(001)", "contact": "YIn3", "termination": null}, "name": "YIn₃ on diamond(001)", "semiconductor": "diamond", "semiconductor_face": "(001)", "contact": "YIn3", "contact_structure": "relaxed from COD 1539399", "contact_space_group": "Pm-3m", "spin": "none, so any magnetic order is left out", "terminating_element": null, "segregated_element": null, "method": "Periodic cells of alternating semiconductor and contact, each with two interfaces and its own orientation of the contact, which takes the strain. The learned potential PET-MAD chose each cell's endings and arrangement. Our DFT code then relaxed all but the semiconductor's middle in r²SCAN (PAW, 480 eV). A barrier joins r²SCAN's Fermi level to the bulk's HSE06 band edges through the electrostatic potential in that middle, with spin–orbit coupling in the valence edge. It and the interface energy are means of the cell's two interfaces. The interface energy is against the bulk semiconductor and the strained contact, whose strain energy is the learned potential's, at the chemical potentials given, and against the pure element for any added atoms. A relaxation has settled once its forces are under 0.12 eV/Å and the next step promises under 0.03 eV, or once they are under 0.35 eV/Å and two steps have gained under 0.03 eV.", "check_against_measurements": {"summary": "This method failed its comparison with measurements on such contacts. Against published hole barriers of 38 contacts on bare or terminated diamond, it was 0.62 eV off (root mean square), and 0.31 eV too high on average. The difference between two contacts or terminations was 0.66 eV off, which ties with the 0.67 eV of predicting none. Compounds and interface energies are unchecked. That comparison came before terminated faces were made to keep their order, and a rerun of most of those cases was no better. The calculated gap is 5.30 eV, against a measured 5.47 (as quoted by Baumann and Nemanich, Journal of Applied Physics 83, 2072, 1998). So these values are this method's, and aren't known to be a real contact's.", "properties": {}}, "notes": ["with one cell, the barrier is that of the arrangement found, and another search could give a different one", "every interface is clean and at 0 K; the search lets the outer 3 to 4 Å of each crystal mix, which for a reactive metal can take up most or all of the contact, as that may be only 11 Å thick", "the search is short and can miss the lowest arrangement, and the barriers have no image lowering or band bending", "the k-mesh is shifted to leave out the zone's centre, so states at a band's very edge aren't sampled; a negative barrier means that the Fermi level lies in the band, and its size is rough", "VASP supplied the band edges' small steps from the k-mesh to the true extrema, and the spin–orbit shift"], "electron_barrier_eV": 4.17, "hole_barrier_eV": 1.12, "hse06_band_gap_eV": 5.3, "interface_energy_J_per_m2": 4.27, "values_are": "means over the cells", "cells_without_a_result": 0, "barrier_standard_error_eV": 0.14, "barrier_standard_error_is": "from the 0.14 eV by which such a contact's cells usually scatter", "chemical_potentials_against_the_elements_eV": {"C": 0.0, "Y": -1.08, "In": -0.36}, "cells": [{"contact_face": "(110)", "contact_strains_percent": [0.3, -5.5], "area_angstrom2": 57.1, "formula": "C178In26Y11", "electron_barrier_eV": 4.17, "hole_barrier_eV": 1.12, "interface_energy_J_per_m2": 4.27, "rough_electron_barriers_at_the_semiconductors_upper_and_lower_faces_from_the_field_in_its_middle_eV": [4.1, 4.24], "k_mesh": [4, 4, 1], "largest_force_eV_per_angstrom": 0.318, "relaxation_settled": true, "thickest_mixed_layer_angstrom": 0.0, "contact_atoms": 37, "contact_atoms_over_3.6_angstrom_from_the_semiconductors": 26, "structure_from_the_learned_potential": {"lattice_angstrom": [[-7.553, 0.0, 0.0], [-2.518, -7.553, 0.0], [-0.467, 2.118, 34.096]], "species": ["In", "In", "In", "In", "In", "In", "Y", "Y", "C", "C", "C", "C", "C", "C", "C", "C", "C", "C", "C", "C", "C", "C", "C", "C", "C", "C", "C", "C", "C", "C", "C", "C", "C", "C", "C", "C", "C", "C", "C", "C", "C", "C", "C", "C", "C", "C", "C", "C", "C", "C", "C", "C", "C", "C", "C", "C", "C", "C", "C", "C", "C", "C", "C", "C", "C", "C", "C", "C", "C", "C", "C", "C", "C", "C", "C", "C", "C", "C", "C", "C", "C", "C", "C", "C", "C", "C", "C", "C", "C", "C", "C", "C", "C", "C", "C", "C", "C", "C", "C", "C", "C", "C", "C", "C", "C", "C", "C", "C", "C", "C", "C", "C", "C", "C", "C", "C", "C", "C", "C", "C", "C", "C", "C", "C", "C", "C", "C", "C", "C", "C", "C", "C", "C", "C", "C", "C", "C", "C", "C", "C", "C", "C", "C", "C", "C", "C", "C", "C", "C", "C", "C", "C", "C", "C", "C", "C", "C", "C", "C", "C", "C", "C", "C", "C", "C", "C", "C", "C", "C", "C", "C", "C", "C", "C", "C", "C", "C", "C", "C", "C", "C", "C", "C", "C", "C", "C", "Y", "Y", "In", "Y", "In", "In", "In", "In", "In", "In", "In", "Y", "Y", "In", "In", "In", "In", "In", "In", "Y", "Y", "In", "In", "In", "In", "In", "In", "Y", "Y"], "cartesian_positions_angstrom": [[-5.939, -0.148, -13.405], [-0.81, -1.984, -13.386], [-5.282, -5.604, -13.053], [-2.889, -3.948, -12.021], [-3.318, -0.873, -11.757], [-7.785, -5.26, -11.521], [-5.973, -2.668, -11.398], [-2.962, -7.191, -10.836], [-2.534, -3.302, -9.749], [-5.01, -0.85, -9.752], [-7.528, -1.713, -9.744], [-7.549, -3.366, -9.723], [-5.019, -4.204, -9.706], [-2.529, -1.674, -9.714], [-7.589, -6.758, -9.711], [-4.994, -5.785, -9.64], [-1.264, -3.685, -8.946], [-6.297, -6.29, -8.943], [-1.26, -1.352, -8.935], [-3.776, -3.74, -8.922], [-6.276, -1.3, -8.912], [-6.295, -3.788, -8.904], [-8.789, -6.389, -8.915], [-3.777, -1.252, -8.902], [-3.893, -6.2, -8.823], [-8.813, -5.055, -8.111], [-3.777, -7.547, -8.072], [-6.237, -7.548, -8.018], [-6.359, -0.021, -8.01], [-6.366, -5.038, -8.008], [-3.847, -2.502, -7.983], [-6.224, -2.537, -7.986], [-3.703, -4.99, -7.994], [-1.252, -2.52, -7.934], [-0.014, 0.005, -7.129], [-2.495, -5.029, -7.142], [-5.04, -0.011, -7.121], [-7.576, -5.042, -7.127], [-5.037, -5.015, -7.11], [-7.536, -2.525, -7.094], [-2.51, -0.001, -7.128], [-2.527, -2.522, -7.107], [-5.039, -2.518, -7.077], [-2.518, -6.286, -6.24], [-7.563, -6.301, -6.231], [-7.568, -1.251, -6.229], [-7.554, -3.787, -6.22], [-2.511, -3.781, -6.226], [-5.031, -6.291, -6.239], [-2.517, -1.258, -6.231], [-5.042, -3.777, -6.209], [-5.036, -1.256, -6.21], [-3.776, -3.784, -5.335], [-6.293, -6.3, -5.337], [-8.822, -6.3, -5.343], [-6.297, -3.778, -5.327], [-8.812, -3.772, -5.336], [-3.771, -1.26, -5.336], [-3.777, -6.286, -5.347], [-6.307, -1.25, -5.338], [-1.264, -1.262, -5.332], [-3.775, -2.521, -4.445], [-6.297, -2.51, -4.447], [-1.26, 0.004, -4.452], [-8.81, -5.034, -4.453], [-3.775, -0.009, -4.447], [-3.775, -5.034, -4.449], [-6.292, -5.037, -4.45], [-6.296, -0.001, -4.451], [-1.261, -2.518, -4.445], [-2.518, -5.036, -3.561], [-2.518, -2.518, -3.561], [-7.553, -5.036, -3.561], [-7.553, -2.518, -3.561], [-7.553, 0.0, -3.561], [-5.036, -5.036, -3.561], [-5.036, -2.518, -3.561], [-5.036, 0.0, -3.561], [-2.518, 0.0, -3.561], [-2.518, -3.777, -2.67], [-2.518, -1.259, -2.67], [-7.553, -3.777, -2.67], [-7.553, -1.259, -2.67], [-2.518, -6.294, -2.67], [-5.036, -3.777, -2.67], [-5.036, -1.259, -2.67], [-7.553, -6.294, -2.67], [-5.036, -6.294, -2.67], [-8.812, -6.294, -1.78], [-1.259, -3.777, -1.78], [-6.294, -6.294, -1.78], [-6.294, -3.777, -1.78], [-6.294, -1.259, -1.78], [-3.777, -6.294, -1.78], [-3.777, -3.777, -1.78], [-3.777, -1.259, -1.78], [-1.259, -1.259, -1.78], [-8.812, -5.036, -0.89], [-1.259, -2.518, -0.89], [-6.294, -5.036, -0.89], [-6.294, -2.518, -0.89], [-6.294, 0.0, -0.89], [-3.777, -5.036, -0.89], [-3.777, -2.518, -0.89], [-3.777, 0.0, -0.89], [-1.259, 0.0, -0.89], [-7.553, -7.553, 0.0], [-7.553, -5.036, 0.0], [-5.036, -7.553, 0.0], [-5.036, -5.036, 0.0], [-5.036, -2.518, 0.0], [-2.518, -7.553, 0.0], [-2.518, -5.036, 0.0], [-2.518, -2.518, 0.0], [-7.553, -2.518, 0.0], [-7.553, -6.294, 0.89], [-7.553, -3.777, 0.89], [-5.036, -6.294, 0.89], [-5.036, -3.777, 0.89], [-5.036, -1.259, 0.89], [-2.518, -6.294, 0.89], [-2.518, -3.777, 0.89], [-2.518, -1.259, 0.89], [-7.553, -1.259, 0.89], [-3.777, -1.259, 1.78], [-6.294, -6.294, 1.78], [-1.259, -1.259, 1.78], [-3.777, -6.294, 1.78], [-3.777, -3.777, 1.78], [-6.294, -1.259, 1.78], [-8.812, -6.294, 1.78], [-8.812, -3.777, 1.78], [-6.294, -3.777, 1.78], [-6.294, -7.553, 2.67], [-6.294, -5.036, 2.67], [-3.777, -7.553, 2.67], [-3.777, -5.036, 2.67], [-3.777, -2.518, 2.67], [-8.812, -7.553, 2.67], [-8.812, -5.036, 2.67], [-1.259, -2.518, 2.67], [-6.294, -2.518, 2.67], [-2.518, -2.518, 3.561], [-2.518, 0.0, 3.561], [-7.553, -2.518, 3.561], [-2.518, -7.553, 3.561], [-2.518, -5.036, 3.561], [-5.036, -2.518, 3.561], [-7.553, -7.553, 3.561], [-7.553, -5.036, 3.561], [-5.036, -5.036, 3.561], [-5.039, -3.77, 4.398], [-7.552, -3.774, 4.396], [-2.519, -3.777, 4.4], [-5.028, -6.29, 4.477], [-5.045, -1.271, 4.485], [-7.555, -6.282, 4.484], [-2.52, -1.269, 4.483], [-2.507, -6.284, 4.479], [-7.541, -1.273, 4.483], [-8.812, -3.78, 5.235], [-6.297, -3.776, 5.243], [-3.782, -3.777, 5.242], [-6.284, -6.273, 5.382], [-1.262, -1.29, 5.39], [-3.779, -1.269, 5.394], [-3.768, -6.284, 5.388], [-6.295, -1.289, 5.414], [-8.814, -6.263, 5.417], [-6.292, -4.939, 6.212], [-3.773, -4.959, 6.224], [-1.26, -2.631, 6.228], [-6.361, -7.531, 6.228], [-1.146, 0.001, 6.228], [-8.823, -4.938, 6.242], [-3.794, -2.614, 6.242], [-6.299, -2.62, 6.27], [-8.803, -7.534, 6.378], [-5.051, -4.631, 7.008], [-7.558, -4.578, 7.016], [-2.52, -4.581, 7.033], [-7.569, -2.995, 7.047], [-2.523, -2.993, 7.04], [-5.033, -3.001, 7.081], [-0.065, -0.115, 7.117], [-4.935, -0.049, 7.173], [-2.62, -0.696, 8.103], [-6.213, -1.279, 8.666], [-7.037, -5.858, 8.808], [-3.883, -4.519, 9.019], [-1.075, -3.088, 9.342], [-3.708, -7.464, 10.828], [-3.833, -1.785, 10.918], [-8.941, -5.673, 10.988], [-6.226, -3.703, 11.033], [-6.303, -0.881, 12.467], [-3.782, -4.62, 12.506], [-6.276, -6.544, 12.5], [-1.279, -2.747, 12.588], [-8.79, -5.608, 14.198], [-3.795, -1.792, 14.227], [-6.321, -3.696, 14.235], [-3.748, -7.456, 14.155], [-6.265, -6.557, 15.862], [-1.283, -2.723, 15.909], [-3.778, -4.641, 15.819], [-6.294, -0.86, 15.874], [-6.285, -3.672, 17.55], [-3.744, -7.464, 17.587], [-3.76, -1.814, 17.636], [-8.813, -5.556, 17.505], [-3.781, -4.585, 19.145], [-6.224, -0.882, 19.242], [-1.19, -2.738, 19.32], [-6.321, -6.494, 19.167]]}, "structure_relaxed_in_r2scan": {"lattice_angstrom": [[-7.553, 0.0, 0.0], [-2.518, -7.553, 0.0], [-0.529, 2.131, 34.033]], "species": ["In", "In", "In", "In", "In", "In", "Y", "Y", "C", "C", "C", "C", "C", "C", "C", "C", "C", "C", "C", "C", "C", "C", "C", "C", "C", "C", "C", "C", "C", "C", "C", "C", "C", "C", "C", "C", "C", "C", "C", "C", "C", "C", "C", "C", "C", "C", "C", "C", "C", "C", "C", "C", "C", "C", "C", "C", "C", "C", "C", "C", "C", "C", "C", "C", "C", "C", "C", "C", "C", "C", "C", "C", "C", "C", "C", "C", "C", "C", "C", "C", "C", "C", "C", "C", "C", "C", "C", "C", "C", "C", "C", "C", "C", "C", "C", "C", "C", "C", "C", "C", "C", "C", "C", "C", "C", "C", "C", "C", "C", "C", "C", "C", "C", "C", "C", "C", "C", "C", "C", "C", "C", "C", "C", "C", "C", "C", "C", "C", "C", "C", "C", "C", "C", "C", "C", "C", "C", "C", "C", "C", "C", "C", "C", "C", "C", "C", "C", "C", "C", "C", "C", "C", "C", "C", "C", "C", "C", "C", "C", "C", "C", "C", "C", "C", "C", "C", "C", "C", "C", "C", "C", "C", "C", "C", "C", "C", "C", "C", "C", "C", "C", "C", "C", "C", "C", "C", "Y", "Y", "In", "Y", "In", "In", "In", "In", "In", "In", "In", "Y", "Y", "In", "In", "In", "In", "In", "In", "Y", "Y", "In", "In", "In", "In", "In", "In", "Y", "Y"], "cartesian_positions_angstrom": [[-5.876, -0.105, -13.415], [-0.736, -1.912, -13.418], [-5.266, -5.551, -12.948], [-2.861, -3.841, -12.003], [-3.293, -0.803, -11.686], [-7.771, -5.19, -11.49], [-5.973, -2.617, -11.4], [-2.927, -7.09, -10.982], [-2.531, -3.321, -9.752], [-5.016, -0.878, -9.776], [-7.539, -1.658, -9.775], [-7.551, -3.423, -9.747], [-5.016, -4.173, -9.744], [-2.53, -1.651, -9.722], [-7.609, -6.736, -9.76], [-4.98, -5.831, -9.687], [-1.262, -3.692, -8.945], [-6.291, -6.299, -8.957], [-1.258, -1.343, -8.936], [-3.772, -3.75, -8.928], [-6.29, -1.287, -8.921], [-6.296, -3.779, -8.908], [-8.778, -6.379, -8.888], [-3.778, -1.255, -8.903], [-3.875, -6.202, -8.826], [-8.812, -5.045, -8.103], [-3.789, -7.545, -8.069], [-6.24, -7.553, -8.029], [-6.36, -0.025, -8.004], [-6.35, -5.036, -8.027], [-3.842, -2.509, -7.999], [-6.232, -2.527, -7.997], [-3.693, -4.995, -7.996], [-1.253, -2.519, -7.946], [-0.025, -0.007, -7.127], [-2.484, -5.025, -7.128], [-5.031, -0.001, -7.138], [-7.573, -5.037, -7.142], [-5.036, -5.027, -7.131], [-7.538, -2.527, -7.105], [-2.511, -0.002, -7.128], [-2.53, -2.514, -7.107], [-5.035, -2.518, -7.088], [-2.516, -6.292, -6.24], [-7.561, -6.296, -6.247], [-7.558, -1.262, -6.23], [-7.549, -3.786, -6.226], [-2.512, -3.774, -6.225], [-5.03, -6.291, -6.243], [-2.522, -1.254, -6.227], [-5.038, -3.786, -6.226], [-5.034, -1.247, -6.228], [-3.777, -3.786, -5.338], [-6.296, -6.296, -5.347], [-8.812, -6.298, -5.345], [-6.291, -3.781, -5.336], [-8.811, -3.773, -5.339], [-3.779, -1.256, -5.337], [-3.776, -6.292, -5.346], [-6.295, -1.251, -5.34], [-1.261, -1.262, -5.339], [-3.775, -2.52, -4.451], [-6.296, -2.515, -4.451], [-1.259, -0.0, -4.453], [-8.812, -5.034, -4.455], [-3.776, -0.001, -4.452], [-3.775, -5.04, -4.451], [-6.296, -5.036, -4.454], [-6.295, 0.0, -4.451], [-1.258, -2.518, -4.448], [-2.518, -5.036, -3.561], [-2.518, -2.518, -3.561], [-7.553, -5.036, -3.561], [-7.553, -2.518, -3.561], [-7.553, 0.0, -3.561], [-5.036, -5.036, -3.561], [-5.036, -2.518, -3.561], [-5.036, 0.0, -3.561], [-2.518, 0.0, -3.561], [-2.518, -3.777, -2.67], [-2.518, -1.259, -2.67], [-7.553, -3.777, -2.67], [-7.553, -1.259, -2.67], [-2.518, -6.294, -2.67], [-5.036, -3.777, -2.67], [-5.036, -1.259, -2.67], [-7.553, -6.294, -2.67], [-5.036, -6.294, -2.67], [-8.812, -6.294, -1.78], [-1.259, -3.777, -1.78], [-6.294, -6.294, -1.78], [-6.294, -3.777, -1.78], [-6.294, -1.259, -1.78], [-3.777, -6.294, -1.78], [-3.777, -3.777, -1.78], [-3.777, -1.259, -1.78], [-1.259, -1.259, -1.78], [-8.812, -5.036, -0.89], [-1.259, -2.518, -0.89], [-6.294, -5.036, -0.89], [-6.294, -2.518, -0.89], [-6.294, 0.0, -0.89], [-3.777, -5.036, -0.89], [-3.777, -2.518, -0.89], [-3.777, 0.0, -0.89], [-1.259, 0.0, -0.89], [-7.553, -7.553, 0.0], [-7.553, -5.036, 0.0], [-5.036, -7.553, 0.0], [-5.036, -5.036, 0.0], [-5.036, -2.518, 0.0], [-2.518, -7.553, 0.0], [-2.518, -5.036, 0.0], [-2.518, -2.518, 0.0], [-7.553, -2.518, 0.0], [-7.553, -6.294, 0.89], [-7.553, -3.777, 0.89], [-5.036, -6.294, 0.89], [-5.036, -3.777, 0.89], [-5.036, -1.259, 0.89], [-2.518, -6.294, 0.89], [-2.518, -3.777, 0.89], [-2.518, -1.259, 0.89], [-7.553, -1.259, 0.89], [-3.777, -1.259, 1.78], [-6.294, -6.294, 1.78], [-1.259, -1.259, 1.78], [-3.777, -6.294, 1.78], [-3.777, -3.777, 1.78], [-6.294, -1.259, 1.78], [-8.812, -6.294, 1.78], [-8.812, -3.777, 1.78], [-6.294, -3.777, 1.78], [-6.294, -7.553, 2.67], [-6.294, -5.036, 2.67], [-3.777, -7.553, 2.67], [-3.777, -5.036, 2.67], [-3.777, -2.518, 2.67], [-8.812, -7.553, 2.67], [-8.812, -5.036, 2.67], [-1.259, -2.518, 2.67], [-6.294, -2.518, 2.67], [-2.518, -2.518, 3.561], [-2.518, 0.0, 3.561], [-7.553, -2.518, 3.561], [-2.518, -7.553, 3.561], [-2.518, -5.036, 3.561], [-5.036, -2.518, 3.561], [-7.553, -7.553, 3.561], [-7.553, -5.036, 3.561], [-5.036, -5.036, 3.561], [-5.042, -3.772, 4.4], [-7.554, -3.772, 4.397], [-2.523, -3.777, 4.402], [-5.036, -6.289, 4.472], [-5.046, -1.271, 4.486], [-7.555, -6.285, 4.474], [-2.518, -1.276, 4.48], [-2.505, -6.286, 4.476], [-7.545, -1.267, 4.491], [-8.815, -3.774, 5.238], [-6.3, -3.773, 5.244], [-3.785, -3.78, 5.247], [-6.294, -6.281, 5.374], [-1.274, -1.288, 5.398], [-3.778, -1.281, 5.39], [-3.77, -6.274, 5.371], [-6.292, -1.286, 5.428], [-8.806, -6.256, 5.412], [-6.298, -4.951, 6.193], [-3.782, -4.972, 6.212], [-1.258, -2.622, 6.229], [-6.344, -7.544, 6.209], [-1.144, 0.008, 6.212], [-8.821, -4.943, 6.227], [-3.794, -2.626, 6.248], [-6.295, -2.625, 6.264], [-8.789, -7.494, 6.379], [-5.066, -4.665, 7.004], [-7.557, -4.588, 7.01], [-2.518, -4.623, 7.01], [-7.572, -2.977, 7.06], [-2.519, -2.974, 7.058], [-5.033, -2.986, 7.11], [-0.078, -0.064, 7.131], [-4.904, -0.026, 7.201], [-2.623, -0.646, 8.142], [-6.179, -1.29, 8.65], [-7.045, -5.815, 8.794], [-3.869, -4.362, 8.981], [-1.019, -3.08, 9.249], [-3.719, -7.424, 10.774], [-3.864, -1.738, 10.928], [-8.968, -5.624, 10.946], [-6.232, -3.688, 10.981], [-6.332, -0.818, 12.453], [-3.809, -4.59, 12.507], [-6.316, -6.497, 12.475], [-1.286, -2.709, 12.503], [-8.822, -5.549, 14.187], [-3.797, -1.748, 14.185], [-6.336, -3.657, 14.204], [-3.779, -7.429, 14.133], [-6.3, -6.518, 15.835], [-1.309, -2.684, 15.869], [-3.808, -4.589, 15.795], [-6.326, -0.828, 15.832], [-6.31, -3.624, 17.544], [-3.782, -7.422, 17.506], [-3.792, -1.769, 17.585], [-8.835, -5.515, 17.484], [-3.82, -4.518, 19.12], [-6.258, -0.852, 19.177], [-1.24, -2.669, 19.285], [-6.337, -6.482, 19.172]]}}], "notes_on_the_results": {"notes": ["the chemical potentials given are in the middle of the range that the two crystals allow; the search could add or remove atoms at those, as if from a reservoir, and the interface energy includes what that gained; had the two crystals been their only source, with pure elements left over, the same cells would give about 4.6 J/m², or less if those elements reacted in turn"]}, "run_times": ["structure search with the learned potential PET-MAD (215 atoms): 1,290 s on 16 vCPUs (AMD EPYC).", "r²SCAN relaxation in our DFT code (215 atoms): 471 s on 16 vCPUs (AMD EPYC).", "r²SCAN single point in our DFT code (215 atoms): 880 s on 16 vCPUs (Intel Xeon)."]}